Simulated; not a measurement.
{"formula": "La2YAuTe5", "space_group": "Cmc2_1", "property": "spin–orbit splittings at the band edges", "method": {"name": "r²SCAN with spin–orbit coupling", "program": "dft", "known_error": "In our tests on 11 semiconductors with no atom heavier than tellurium, r²SCAN's split-off energies were typically 5% under the measured ones (in Carrier and Wei, arXiv:cond-mat/0403409), while its gaps are usually too narrow, and its spin splittings have had only one test against measurement (Sakano et al., arXiv:1205.3005)."}, "notes": ["The bands, and so the gap, were made self-consistent with spin–orbit coupling, with no atom moved.", "Coordinates of k are in the reciprocal axes of the conventional cell.", "The remaining notes are on the crystal's structure and ground state.", "The ground state's band edges weren't searched for again with spin–orbit coupling, so its gap with that may be too wide. The ground state's two gaps alone don't show whether spin–orbit coupling has inverted the bands.", "Without spin–orbit coupling, a narrow gap in r²SCAN+rVV10 of a compound of Sb, Te, Hg or Tl can be too wide as well as too narrow."], "caution": "Some of these results are doubtful; see the notes after them.", "structure": {"cell": {"a": 4.397, "b": 19.082, "c": 13.211}, "sites": [["La", "4a", 0, 0.1141, 0], ["La", "4a", 0, 0.1225, 0.378], ["Y", "4a", 0, 0.1889, 0.6788], ["Au", "4a", 0, 0.4278, 0.2328], ["Te", "4a", 0, 0.0386, 0.6217], ["Te", "4a", 0, 0.2904, 0.0184], ["Te", "4a", 0, 0.3043, 0.3454], ["Te", "4a", 0, 0.3533, 0.687], ["Te", "4a", 0, 0.4996, 0.9134]], "relaxed_in": "r²SCAN+rVV10", "starting_structure": "a calculated one from the Alexandria database"}, "values": {"r²SCAN_gap_without_the_coupling_eV": 0.2, "r²SCAN_gap_with_the_coupling_eV": 0.16, "valence_top_at": "near k = (0.01, 0, 0)", "conduction_bottom_at": "Γ", "valence_spin_splitting_meV": 32, "valence_spin_splitting_coefficient_α_eV_Å": 0.85, "conduction_spin_splitting_meV": 0, "conduction_spin_splitting_coefficient_α_eV_Å": "under 0.05"}, "ground_state": {"method": "r²SCAN+rVV10", "program": "dft", "energy_above_hull_meV_per_atom": 30, "magnetic_order": "none"}, "notes_on_the_results": {"notes": ["r²SCAN's gap with the coupling, 0.16 eV, is well under HSE06's with spin–orbit coupling, 0.40, which can make the spin splittings many times too large.", "Without the coupling, neither edge is a threefold level that lies clear of the other bands, so no split-off energy is given.", "Spins at the valence edge: the band's two branches lie 32 meV apart. The edge lies 0.020 Å⁻¹ from Γ, where time reversal makes them meet, and 5.5 meV higher than the band there. Near Γ they part by 2αk, with a linear coefficient α of 0.85 eV Å along [1 0 0], 0.25 along [0 1 0], and next to nothing at right angles to both. The spins keep mostly to one axis, along [0 1 0]. Their component along it makes up 94% of their squared length, with each direction of k weighted by its splitting squared. Rashba's pattern makes up 75% of the spins' squared length, with the same weights.", "Spins at the conduction edge: the band's two branches lie within 1 meV of each other. Near Γ they have no splitting that is linear in k, or one with a coefficient under 0.05 eV Å. The fit gives about 0.038, which is too small to be resolved here."]}, "run_times": {"this_property": ["r²SCAN single point, 2 runs (18 atoms): 26 s (20 k-points) and 59 s (80 k-points) on 4 vCPUs (AMD EPYC).", "r²SCAN single point with band energies, 2 runs (18 atoms, 80 k-points): 20 s (bands at 4 k-points) and 34 s (bands at 50 k-points) on 16 vCPUs (AMD EPYC).", "r²SCAN+SOC single point with band energies (18 atoms, 24 k-points, with a search for the band edges over many further k-points): 3.0 min on 16 vCPUs (AMD EPYC).", "Together these used 67 vCPU-minutes."]}}